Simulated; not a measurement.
{"material": "amorphous Ge₄₃Si₂₀Se₃₇", "nominal_atomic_percent": {"Ge": 43.0, "Se": 37.0, "Si": 20.0}, "how_its_cells_were_made": "A learned potential (a NEP) cooled 6 melts of about 100 atoms (starting temperature 1200 K) at 0.7 K/ps, under 0.3 GPa, and another, PET-MAD, annealed them. VASP, in r²SCAN+rVV10 without spin, then relaxed each glass's atoms and volume at 0 K. The melts were cooled under a load, which was chosen to bring six trial glasses near their measured densities. So fast a quench leaves more disorder than a real glass has, and the composition may really crystallise or unmix.", "cell": "Number 2 of 6. One cell's values scatter about the glass's.", "atoms_in_the_cell": {"Ge": 43, "Se": 37, "Si": 20}, "structure": {"method": "A learned potential's quench, last relaxed in r²SCAN+rVV10 by our DFT code.", "cubic_cell_side_angstrom": 13.577, "positions_angstrom": {"Ge": [[10.25, 2.13, 1.8], [6.13, 9.63, 3.31], [6.15, 7.26, 2.61], [9.17, 2.08, 9.07], [2.74, 2.14, 8.8], [3.81, 5.92, 7.71], [12.49, 0.45, 5.64], [3.42, 12.24, 13.57], [10.85, 3.74, 10.01], [9.37, 2.57, 6.65], [5.26, 3.58, 2.43], [0.4, 1.56, 9.25], [13.28, 5.67, 7.36], [3.04, 4.5, 9.55], [12.4, 12.88, 12.37], [0.79, 9.25, 3.46], [6.63, 1.64, 8.88], [7.68, 1.66, 5.02], [12.52, 13.47, 8.11], [5.4, 4.8, 6.1], [4.67, 4.75, 11.42], [10.28, 5.93, 9.1], [2.24, 6.04, 4.26], [11.13, 10.12, 9.56], [8.65, 12.93, 5.08], [4.68, 5.53, 3.79], [7.43, 6.02, 6.68], [8.39, 10.91, 3.57], [1.84, 6.86, 6.56], [3.72, 1.62, 2.74], [13.46, 1.45, 11.62], [12.68, 3.41, 8.32], [5.83, 2.32, 6.54], [4.54, 7.18, 12.23], [11.74, 2.76, 6.14], [4.44, 12.48, 11.35], [3.2, 9.21, 11.67], [3.5, 1.55, 6.56], [4.5, 1.12, 10.2], [7.69, 10.88, 9.89], [7.69, 2.73, 2.69], [9.56, 4.98, 6.94], [10.74, 9.74, 3.1]], "Se": [[12.17, 7.33, 8.67], [0.63, 6.96, 2.79], [6.78, 12.63, 8.2], [10.86, 13.13, 4.16], [4.0, 10.66, 9.92], [7.94, 8.95, 13.18], [4.98, 10.49, 1.17], [5.03, 7.72, 8.82], [12.46, 9.69, 4.82], [11.28, 4.35, 1.96], [9.37, 10.13, 7.67], [4.72, 9.29, 5.24], [9.87, 12.09, 10.66], [0.92, 4.73, 10.68], [10.17, 7.52, 2.31], [1.09, 12.07, 11.77], [6.08, 1.98, 13.2], [11.61, 5.26, 5.51], [8.1, 7.95, 5.42], [6.62, 4.39, 9.98], [4.57, 13.09, 3.79], [1.03, 3.94, 4.69], [9.81, 1.95, 12.92], [8.38, 12.21, 1.49], [6.8, 12.42, 12.01], [12.61, 6.64, 12.99], [7.77, 5.4, 13.57], [8.67, 7.42, 10.12], [8.62, 4.59, 4.01], [11.83, 10.25, 0.96], [3.16, 12.81, 7.2], [2.66, 6.63, 0.06], [13.02, 11.2, 8.4], [1.08, 3.69, 0.9], [1.35, 8.27, 10.46], [12.32, 0.33, 1.12], [1.82, 9.21, 7.05]], "Si": [[8.34, 6.76, 3.41], [6.93, 6.48, 8.96], [11.68, 2.96, 12.11], [2.43, 0.55, 1.02], [6.42, 7.28, 0.2], [2.55, 9.97, 4.99], [2.71, 12.34, 5.02], [1.82, 2.11, 12.97], [0.9, 0.09, 4.33], [7.0, 10.95, 0.22], [2.23, 2.02, 4.56], [5.81, 4.2, 0.14], [4.06, 2.46, 12.08], [1.85, 10.52, 13.26], [12.59, 4.42, 0.14], [8.94, 12.34, 7.35], [0.61, 13.06, 2.07], [10.21, 13.54, 8.88], [0.39, 10.7, 1.58], [1.07, 6.61, 11.97]]}}, "density": {"method": "The volume that VASP's r²SCAN+rVV10 gave after the learned potential's quench.", "known_error": "It was about 4% under the measured density in 32 chalcogenide glasses and films.", "g_per_cm3": 4.38}, "thermal_conductivity": {"method": "Calculated by the harmonic theory of Allen and Feldman, in r²SCAN+rVV10 without spin, by our plane-wave PAW DFT code. That relaxed the cell's atoms again at its volume, to 0.003 eV/Å, and found its force constants by perturbation theory, at 300 eV and Γ. They were interpolated to 4×4×4 wavevectors. The long-ranged forces of the Born charges are left out in this cell, where the filled and empty levels at that k-point, which may be a defect's, lie within 0.5 eV, and the levels there are smeared by 0.05 eV. A mode's diffusivity sums its couplings to the others by the heat flux, and we gave that sum's delta function a Gaussian's standard deviation of 0.53 meV, which is four spacings of the lower half of the modes. The modes have Bose–Einstein statistics, and the structure is frozen at every temperature. Anharmonicity, the long free paths of sound waves, any electrons' heat and a film's interfaces are left out.", "known_error": "It usually reads low, and it failed its check on changes. For about 35 chalcogenide glasses and films at room temperature, it gave a median of about 0.75 of the measured value, and 0.6 to 1.15 for eight in ten. Most bulk selenides read about 0.7, as did Ge₂Sb₂Te₅, the best-measured film, while one laboratory's films and two Te-rich glasses mostly read high. It followed the changes among bulk Ge–Ga–Se glasses, but among like tellurides it did worse than assuming none. Other temperatures are unchecked, and many such glasses soften or crystallise below 600 K.", "at_300_k_w_per_m_k": 0.24, "along_x_y_and_z_at_300_k_w_per_m_k": [0.25, 0.24, 0.228], "by_temperature_w_per_m_k": {"100 K": 0.201, "150 K": 0.222, "200 K": 0.232, "250 K": 0.237, "300 K": 0.24, "400 K": 0.243, "500 K": 0.244, "600 K": 0.245}}, "run_times": ["r²SCAN+rVV10 relaxation, perturbation theory and Allen–Feldman sums in our DFT code (100 atoms): 687 s on 16 vCPUs (AMD EPYC)."]}